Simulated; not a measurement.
{"step": "SiHCl3* → SiCl3* + H*", "face": "C54-TiSi₂(111)", "about": "Part of a network of reactions for the thermal atomic layer deposition of TiSi2 on itself. The slab was cut from the crystal at rev-vdW-DF2's lattice (a = 4.805, b = 8.267, c = 8.541 Å), and is 6.9 Å thick, with its lowest 42% of atoms held and Si outermost. In rev-vdW-DF2 it had the lowest surface energy of 26 endings of 9 low-index faces that aren't polar, each in its smallest cell, at chemical potentials midway between those of the film's equilibria with its two neighbouring solids. In rev-vdW-DF2's tests of this slab with Cl, CO and an adatom, a finer k-mesh than the energies' moved an energy of adsorption by up to 0.01 eV (1.1%), a wider cell (where the site was the same) by 0.006 eV (0.5%), and more held layers by 0.04 eV (3.5%), where the percentages are of those energies' mean size. The film is taken to be this form of the crystal, though it may grow in another, or be amorphous.", "method": "Plane-wave PAW DFT in our DFT code. rev-vdW-DF2 made the structures and vibrations, from starts that learned potentials proposed, and r²SCAN+rVV10, optB88-vdW and RPBE are single points on those structures. optB88-vdW is close kin to rev-vdW-DF2, so their agreement shows little, and RPBE has no dispersion, so it binds large fragments too weakly. A star marks what is adsorbed. Each fragment is alone in its cell on a clean face, where a film that grows is crowded and rough. Energies are electronic, with no zero-point energy unless they say so. The slab is Ti24Si48, with its lowest 30 atoms held, in a cell of 1.36 nm² by 25 Å, with a dipole correction. Its k-mesh is 2×2 shifted for structures and 3×3 for energies, which are extrapolated from a Gaussian smearing of 0.2 eV. Each energy had a search for lower electronic states. rev-vdW-DF2's also tested for a magnet, and the other methods have spin only where it found one. Wavenumbers are with the slab held still, so by the reduced mass the stretch of a bond to one of its atoms is too low, by up to about half where that atom is much the lighter. Reactants and products are each at their lowest found, and apart, from runs that aren't among those timed here. For a metal complex that any cycle doses, a whole silane, H2, O2, O3 and N2O, that is only among the forms in which it lands from the gas. Free molecules and solids were relaxed in rev-vdW-DF2 too, in cells and meshes of their own, and each method has one cutoff for them and the slab. Atoms count as bonded within 1.22 times the sum of their covalent radii plus 0.1 Å, and hollows of different stacking aren't told apart.", "search": "The learned potential PET-MAD began 18 scans and 40 guesses with the bonds half made, and refined the lowest, which it also tried at 24 other places. Another learned potential climbed from 32 copies of the lowest tops. DFT tried 2 of the lowest paths, and a lower one may exist. Moves between sites and conformers are taken to be faster than the step. One calculator jumped between all these structures, which is the likely cause of any warning on its trajectory's energy.", "known_errors": ["Against 15 barriers of small molecules on Ru, Rh, Ir and NiAl, derived from measurements (three are those of functionals that match molecular beams, one of them RPBE), the mean absolute error was 0.41 eV (46% of the mean size) in rev-vdW-DF2, 0.50 (55%) in r²SCAN+rVV10, 0.35 (39%) in optB88-vdW and 0.16 (18%) in RPBE. On average rev-vdW-DF2 put the 7 from the gas 0.56 eV (77%) too low, the 5 splittings on the surface 0.29 eV (31%) too low and the 3 recombinations 0.28 eV (22%) too high. In rev-vdW-DF2, 29 differences between them of over 0.2 eV (0.87 on average) were 58% off, and 86% had the right sign. So rev-vdW-DF2 missed our pass mark (0.2 eV and 25%, with differences under 50% off and 85% right in sign). RPBE met it. Trends between faces are barely tested. No measured case had a halogen, a precursor or a large ligand, or was on Mo or a silicide.", "A random 162 steps were searched again on PET-MAD alone, about three times as hard and from another seed. In rev-vdW-DF2 its top was over 0.1 eV lower (about 14% of a typical barrier) in 24, and that much higher in 11. Only 10 of the lower ones were converged saddles that lead to the products, and those were at most 0.5 eV lower.", "As a test of the program alone, VASP made r²SCAN+rVV10 single points on the same structures for 1099 steps of smaller fragments without spin. Its barriers differed from our DFT code's by a mean 0.004 eV (0.6% of their mean size), and by at most 0.03."], "outcome": "On the lowest proposed path DFT couldn't converge this step's saddle, so the barrier is only an estimate, which may be too high or too low. The top is no stationary point: DFT relaxed it with its reacting coordinates held where PET-MAD's path was highest, and with springs on any other bond within the adsorbate that was about to part. ", "reaction_energy_eV": {"rev-vdW-DF2": -0.73, "r²SCAN+rVV10": -0.66, "optB88-vdW": -0.62, "RPBE": -0.29, "range": "0.44 eV, 77% of their mean size (0.11 eV without RPBE)", "signs": "agree"}, "in_rev-vdW-DF2": {"apart": {"SiHCl3*": "no bond to the slab", "SiCl3*": "Si to 1 Si and 1 Ti", "H*": "H to 1 Si and 1 Ti"}, "at_the_top": {"bonds_to_the_slab_Å": {"Si2–Ti(s)": [2.99], "H3–Ti(s)": [1.89]}, "own_bonds_Å": {"Cl1–Si2": 2.06, "Si2–H3": 1.54, "Si2–Cl4": 2.07, "Si2–Cl5": 2.08}, "bader_charge_e": -0.28, "bader_charges_e": {"Cl1": -0.73, "Si2": 2.57, "H3": -0.66, "Cl4": -0.73, "Cl5": -0.72}, "work_function_eV": {"clean": 4.68, "with_it": 4.91}, "d_band_centre_of_the_bonded_atoms_when_clean_eV": 1.13, "largest_move_of_a_slab_atom_Å": 0.12, "wavenumbers_cm-1": "92i 9 27 34 94 106 161 179 198 368 425 523 540 1034 1778", "structure_Å": "Cl1 0.00 0.00 2.70; Si2 1.75 -0.92 2.10; H3 2.58 -0.95 0.80; Cl4 1.76 -2.87 2.79; Cl5 3.23 0.05 3.19; Ti(s) 1.79 -0.58 -0.88"}}, "notes": ["SiHCl3* is taken as it lands from the gas, with no full bond from its Si to the slab. A form with one may be much lower, and may be the one in which it lands on another face.", "In RPBE the reactant lies above the free molecule at this structure, so that method's rates here mean little.", "In rev-vdW-DF2 the top lies below the reactants or the products, so the barrier is only the rise to the higher of those."], "doubts": ["Some of these results are doubtful; see the notes after them."], "notes_on_the_results": {"doubts": ["SiHCl3* has a pose 0.34 eV lower in rev-vdW-DF2 that counts as broken, though its Si–H distance is only 2.05 Å, so its energy depends on where a bond is taken to end."]}, "run_times": ["a search for a fragment's poses with the learned potential PET-MAD (77 atoms): 491 s on 16 vCPUs (AMD EPYC).", "a search for a step's saddles with the learned potential PET-MAD (77 atoms): 1,302 s on 16 vCPUs (AMD EPYC).", "rev-vdW-DF2 search for a saddle and its ends in our DFT code, with the learned potential PET-MAD choosing the steps (77 atoms): 2,330 s on 16 vCPUs (AMD EPYC).", "rev-vdW-DF2 relaxation of a slab in our DFT code (72 atoms): 25 s on 16 vCPUs (AMD EPYC).", "rev-vdW-DF2 single point on a slab in our DFT code, with a search for lower electronic states, 3 runs (72 to 77 atoms): 14 to 272 s each on 16 vCPUs (AMD EPYC).", "r²SCAN+rVV10 single point on a slab in our DFT code, with a search for lower electronic states, 2 runs (72 to 77 atoms): 85 to 135 s each on 16 vCPUs (AMD EPYC).", "optB88-vdW single point on a slab in our DFT code, with a search for lower electronic states, 2 runs (72 to 77 atoms): 27 to 44 s each on 16 vCPUs (AMD EPYC).", "RPBE single point on a slab in our DFT code, with a search for lower electronic states, 2 runs (72 to 77 atoms): 19 to 41 s each on 16 vCPUs (AMD EPYC).", "searches for saddles and their ends with a learned potential, and not DFT (77 atoms): 13 s on one shared H100.", "rev-vdW-DF2 force constants of an adsorbate by finite differences in our DFT code (77 atoms): 411 s on 16 vCPUs (AMD EPYC)."]}